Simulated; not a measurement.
{"formula": "Ca2HfMoO6", "space_group": "P2_1/c", "property": "relaxed structure and formation energy", "method": {"name": "r²SCAN+U (U = 2.7 eV on Mo)", "program": "our DFT code", "known_error": "On oxides and halides with a U in our tests, it missed measured formation enthalpies by 0.03 eV per atom and volumes by 1% on average. Its competing phases and elements may have used one too. Put on one zero, their energies agreed within 0.13 meV per atom in nine of ten, but about one magnetic run in fifty ended in another state."}, "notes": ["A learned potential took the relaxation's first steps, and DFT finished it. No distortion of lower symmetry was looked for, except any that an order of spins or orbitals brings, so the crystal may be unstable against one.", "The values with spin–orbit coupling rest on a further run, with no atom moved and the spins started along c. All the others leave it out.", "The hull is built from a list of measured and predicted phases of these elements, in the same method. Most of those were relaxed by a learned potential and then loosely by DFT, which in a few left the potential's cell as it was.", "The energies of the metals with a U, and of O₂, F₂ and Cl₂, each have a shift that is fitted to measured formation enthalpies.", "A label such as O1 counts that element's sites, in the structure's order.", "The formation energy is relative to fcc Ca, hcp Hf, Mo's fitted energy and O₂'s fitted energy.", "Our list of phases has no other structure of this formula, so none was compared.", "In r²SCAN+U, our DFT code puts Mo₂O₃, of which our lists have no measured sample, 0.2 eV per Mo below a mixture of Mo and MoO₂, with the metal at its fitted energy. VASP, whose U acts on other orbitals, puts it 0.1 eV above. So the energy of a reaction in which trivalent Mo changes its valence is unsure by a few tenths of an eV per Mo, which can bear on the energy above the hull. The U also works against Mo–Mo bonds, and removes the pairs of MoO₂'s measured structure.", "Its gap is called direct or indirect in the zone of the magnetic cell, which is twice as large as the crystal's primitive cell and folds its bands.", "The gap in r²SCAN+U may be too narrow, but a U on Mo or W can also open a gap in a crystal that is really a metal.", "r²SCAN+U can choose the wrong magnetic order, or give one to a crystal that really has none."], "caution": "Some of these results are doubtful; see the notes after them.", "values": {"formation_energy_eV_per_atom": -3.18, "energy_above_hull_meV_per_atom": 10, "band_gap_eV": 1.54, "gap_is_direct": false, "least_direct_gap_eV": 1.57, "density_g_per_cm3": 6.05, "volume_Å3_per_atom": 12.36, "magnetic_order": "antiferromagnetic", "kind_of_order_is_decided_in_this_method": true, "net_moment_μB_per_formula_unit": 0.0, "formation_energy_with_spin_orbit_eV_per_atom": -3.179, "band_gap_with_spin_orbit_eV": 1.52, "dimensions_of_bonding": 3, "is_polar": false, "nearest_neighbours_Å": {"Mo–O": 2.02, "Hf–O": 2.05, "Ca–O": 2.34}, "neighbours": {"Ca": "8 O at 2.34 to 2.81 Å [1 more O at 3.27 Å]", "Hf": "6 O (2 at 2.05, 2 at 2.08 and 2 at 2.09 Å) [HfO₆ octahedron]", "Mo": "6 O (2 at 2.02, 2 at 2.03 and 2 at 2.09 Å) [MoO₆ octahedron]", "O1": "1 Mo at 2.02 Å, 1 Hf at 2.08 Å (Mo–O–Hf 147°) and 2 Ca at 2.35 and 2.45 Å", "O2": "1 Hf at 2.05 Å, 1 Mo at 2.09 Å (Hf–O–Mo 147°) and 3 Ca (1 at 2.34, 1 at 2.59 and 1 at 2.81 Å)", "O3": "1 Mo at 2.03 Å, 1 Hf at 2.09 Å (Mo–O–Hf 149°) and 3 Ca (1 at 2.37, 1 at 2.61 and 1 at 2.80 Å)"}, "shortest_distances_of_other_pairs_Å": {"Ca–Hf": 3.22, "Ca–Mo": 3.23, "Ca–Ca": 3.85, "Hf–Mo": 3.92}, "lowest_mixture_of_other_formulas": [{"formula": "CaHfO3", "space_group": "Pnma", "share_of_atoms": 0.5, "formation_energy_eV_per_atom": -3.742, "structure_is_from": "the Materials Project"}, {"formula": "CaMoO3", "space_group": "P2_1/c", "share_of_atoms": 0.5, "formation_energy_eV_per_atom": -2.637, "structure_is_from": "the Materials Project"}], "energy_above_that_mixture_meV_per_atom": 10}, "structure": {"cell": {"a": 5.532, "b": 5.695, "c": 9.623, "beta": 125.35}, "sites": [["Ca", "4e", 0.2651, 0.0512, 0.7493], ["Hf", "2a", 0, 0, 0], ["Mo", "2d", 0.5, 0, 0.5], ["O", "4e", 0.1538, 0.0337, 0.2541], ["O", "4e", 0.2551, 0.7063, 0.0563], ["O", "4e", 0.3553, 0.2087, 0.0521]], "relaxed_in": "r²SCAN+U (U = 2.7 eV on Mo)", "before_relaxation": {"source": "a calculated one from the Alexandria database", "space_group": "P2_1/c", "cell": {"a": 5.546, "b": 5.705, "c": 9.788, "beta": 124.42}, "sites": [["Ca", "4e", 0.259, 0.0485, 0.751], ["Hf", "2a", 0, 0, 0], ["Mo", "2d", 0.5, 0, 0.5], ["O", "4e", 0.1483, 0.04, 0.2464], ["O", "4e", 0.2552, 0.6994, 0.0539], ["O", "4e", 0.355, 0.2023, 0.049]]}}, "notes_on_the_results": {"notes": ["Through its 8 O, Ca shares faces with 1 Hf and 1 Mo, edges with 4 Ca, 2 Hf and 2 Mo, and corners with 6 Ca, 1 Hf and 1 Mo. Through its 6 O, Hf shares faces with 2 Ca, edges with 4 Ca, and corners with 2 Ca and 6 Mo. Through its 6 O, Mo shares faces with 2 Ca, edges with 4 Ca, and corners with 2 Ca and 6 Hf.", "Occupations of the d shells' natural orbitals, out of 1 for each spin, with U = 2.7 eV on Mo: Mo, majority 0.98 × 2, 0.37, 0.33, 0.27 and minority 0.33, 0.31, 0.21, 0.17, 0.16.", "The electrons with a U may settle in several states, and this is the lowest that a search found in this cell."]}, "run_times": {"relaxation_and_ground_state": ["The learned potential PET-MAD, first guess at the structure, which DFT may not use (20 atoms): 21 s on 4 vCPUs (AMD EPYC).", "Our DFT code, r²SCAN+U single point, 5 runs (20 atoms): from 11 s (36 k-points, light settings) to 29 s (36 k-points, spin-polarised) on 4 vCPUs (AMD EPYC), summing to 1.8 min.", "Our DFT code, r²SCAN+U single point, 13 runs (spin-polarised): from 11 s (20 atoms, 36 k-points, light settings) to 97 s (40 atoms, 96 k-points) on 16 vCPUs (AMD EPYC), summing to 7.3 min.", "Our DFT code, r²SCAN+U search for the lowest filling of the orbitals, 2 runs (spin-polarised, light settings): 45 s (40 atoms, 6 k-points) and 2.9 min (20 atoms, 12 k-points) on 4 vCPUs (AMD EPYC).", "Our DFT code, r²SCAN+U relaxation (20 atoms, 36 k-points, spin-polarised, 8 steps): 24 s on 16 vCPUs (AMD EPYC).", "Our DFT code, r²SCAN+U single point with band energies, 4 runs (40 atoms, spin-polarised): from 30 s (12 k-points, bands at 14 k-points) to 3.6 min (96 k-points, bands at 76 k-points) on 16 vCPUs (AMD EPYC), summing to 9.9 min.", "Our DFT code, r²SCAN+U+SOC single point with band energies (40 atoms, 12 k-points, bands at 14 k-points): 7.5 min on 16 vCPUs (AMD EPYC).", "Together these used 7.1 vCPU-hours."]}}